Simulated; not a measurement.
{"material": "amorphous B₀.₇La₀.₃O₁.₅ on 4H-SiC", "family": "amorphous insulators on GaN and silicon carbide", "design": {"channel": "4H-SiC", "host": "B", "guest": "La", "share": 0.3, "nitrogen": 0}, "what": "band alignment of amorphous B₀.₇La₀.₃O₁.₅ on 4H-SiC(0001)", "method": "The line-up is the mean of 10 stacks in r²SCAN, and the insulator's edges are the median of 6 vibrating cells in dielectric-dependent PBE0. All were quenched with the learned potential PET-MAD. The channel's edges are HSE06's, with spin–orbit coupling. The code is our DFT code, but for the channel's lattice and spin–orbit shift and the permittivity, which are VASP's. The interfaces are abrupt, with no interlayer. A stack has a gap if r²SCAN gives it over 0.3 eV at its one k-point. The others are averaged in, and the barriers are unsound if they are the majority. The optical permittivity is from r²SCAN in VASP.", "check_against_measurements": {"summary": "Barriers for holes were compared with 18 photoemission values from three groups, mostly of simple oxides on GaN. A change of insulator within one group's values was 0.63 eV off, against 1.03 eV for predicting no change, but among the metal oxides alone it was hardly better than predicting no change. Barriers for electrons failed the same check (1.6 eV off, no better than no change), and oxynitrides, the interface's own dipole and the other properties are unchecked.", "properties": {"barrier for holes": {"bar": "missed, with an error in a change of 0.63 eV, where 0.5 was allowed and predicting no change gives 1.03", "least_change_taken_as_resolved": "0.65 eV"}}, "failed": {"barrier for electrons": "an error in a change of 1.63 eV, against a bar of 0.50 and 1.60 for predicting no change"}}, "known_limit": "Against 12 measured cases on GaN and SiC, ten of this method's conduction edges were within about 0.8 eV, as often high as low. MgO's was about 3 eV too low, and that of an oxide of Al and Ti 1.5 eV too high. So a change in the barrier for electrons between insulators was no better than predicting none.", "caveats": ["By our own rule, a cell is partly crystallised if its cations' strongest Bragg peak is over half a perfect crystal's. Glassy ones have 0.15 to 0.4 of it, and some lie between.", "The hybrid's gaps of these glasses can miss those of real films by about 2 eV either way. Silica's is 9.9 eV against a measured 8.9 (Afanas'ev and Stesmans, 2000), and MgO's barriers on GaN are 2.3 eV for holes and 0.1 for electrons, against a measured 1.2 and 2.8 (Supardan and colleagues, 2019)."], "percent_of_stacks_with_a_gap": 100.0, "channel_gap_ev": 3.137, "values": {"electron_barrier_ev": 2.195, "hole_barrier_ev": 2.263, "insulator_gap_ev": 7.595, "density_g_cm3": 3.626, "optical_permittivity": 2.807}, "standard_errors_of_sampling": {"electron_barrier_ev": 0.217, "hole_barrier_ev": 0.209, "insulator_gap_ev": 0.07, "density_g_cm3": 0.025, "optical_permittivity": 0.028}, "partly_crystallised_but_counted_with_the_rest": {"stacks": "0 of 10", "cells_of_the_glass": "0 of 6"}, "definitions": "The barrier for holes is the channel's valence edge less the insulator's, and that for electrons is the insulator's conduction edge less the channel's. By our own rule, the glass's valence edge passes over one filled level for every 20 anions, which in oxides usually puts it 0.2 to 0.7 eV under the highest, and with nitrogen can put it further. Its conduction edge passes over up to as many empty levels that are spread over fewer than ten atoms.", "run_times": ["r²SCAN and HSE06 on the channel's crystal in our DFT code (8 atoms): 8 s on 16 vCPUs (Intel Xeon).", "melt, quench and vibrations of the glass with PET-MAD, 6 runs (115 atoms): 2,564 to 2,788 s each on 4 vCPUs (AMD EPYC).", "r²SCAN relaxation of the glass in our DFT code, 6 runs (115 atoms): 233 to 749 s each on 16 vCPUs (AMD EPYC).", "levels of the glass in our DFT code, once with HSE06 and twice with dielectric-dependent PBE0, 6 runs (115 atoms): 263 to 948 s each on 16 vCPUs (AMD EPYC, Intel Xeon).", "melt and quench of the insulator on the channel with PET-MAD, 10 runs (290 atoms): 742 to 2,698 s each on 16 vCPUs (AMD EPYC, Intel Xeon).", "r²SCAN relaxation of the stack in our DFT code, 10 runs (386 atoms): 237 to 485 s each on 16 vCPUs (AMD EPYC, Intel Xeon)."]}